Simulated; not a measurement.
{"subject": "A step of wet etching: the Si–O bond of Si(OH)₃–OSi(OH)₃, attacked in water by OH⁻, with 6 further water molecules", "context": "The cluster is a free molecule that stands for one site of SiO₂, with no lattice to hold it. The etchant is met in TMAH, KOH and ammonia baths. Clusters and etchants are crossed systematically, so this needn't be a workable etch, and one step's rate isn't a film's etch rate.", "cluster_smiles": "O[Si](O)(O)[O:2][Si:1](O)(O)O", "etchant_smiles": "[OH-:3]", "numbered_atoms": "1 is the centre, 2 leaves it, and 3 or an atom like it attacks. Protons on N, O, S and halogens are free to move, so the names are of the starting forms.", "total_charge": -1, "method": {"search": "A learned potential (OrbMol-v2), with a correction for the solvent that we fitted to DFT, searched at random for the complexes, intermediates and saddles, with protons passing directly or by way of the other molecules. It kept only paths on which the named etchant breaks the named bond, though a water may bind the centre too, and which leave the cluster's other bonds whole. So an attack by another of the molecules, on another bond or on a capping group may be faster. Most of that search ran on a quicker network that we taught to copy the potential, which then refined the lowest. All structures are closed shells, so no path by way of radicals, or of the solid's own electrons and holes, was searched.", "structures_and_vibrations": "B3LYP-D4 in PySCF, in a C-PCM continuum of water with SMD's radii (but at least 2 Å for metals), then converged the lowest candidates, followed each saddle downhill to both its ends by relaxations in short steps, and gave the vibrations, by differences of its forces. Its basis is def2-SVP on H to F, and def2-TZVP on heavier atoms without the main groups' f functions, with diffuse functions on N, chalcogens and halogens. Every structure, vibration and energy here is from DFT or beyond. ", "energies": "Final energies are single points by PySCF, in the def2-TZVPD basis with density fitting, in SMD's continuum of water at 25 °C, with SMD18's radii for Br and I and at least 2 Å for each metal. Elements past Kr have def2's scalar-relativistic core potentials, and there is no other relativity, no spin–orbit coupling and no counterpoise correction. The second continuum is C-PCM, with 1.2 times the van der Waals radii (1.32 Å for H, and at least 2.4 Å for metals) and no surface tensions. The values in a vacuum are on the same structures. There most ions with two or more negative charges don't bind their last electrons, which only the basis holds in. CCSD(T) is a composite estimate of its basis limit in a vacuum, with ωB97M-V's solvation energy added: Hartree–Fock in quadruple zeta, MP2's correlation extrapolated from triple and quadruple zeta (both by PySCF), and Psi4's DLPNO-CCSD(T) less its local MP2 in triple zeta, with its normal cut-offs, but for a tight one on pairs and looser ones on triples. The bases are jun-cc-pV(n+d)Z for H, B to F and Al to Cl, cc-pwCVnZ for the d block, and aug-cc-pwCVnZ less its highest diffuse shell for the heavier p block, with core potentials from Cu on. The d block's outer cores and the heavier p block's d shells are correlated, and other cores are frozen. On 14 small reactions of ours, the local approximation was 0.014 eV (0.6% of their mean size) from canonical CCSD(T) on average, and at most 0.04 eV (3%), and bound every complex a little too weakly.", "charges_and_bond_orders": "Charges, Wiberg's bond orders (both in intrinsic atomic orbitals) and frontier levels are ωB97M-V's in SMD. Atoms are numbered by their lines in that point's own structure, and angles are in degrees.", "free_energies": "A free energy adds to each method's energy the zero-point and thermal terms of a rigid rotor and harmonic oscillator, with Grimme's free-rotor entropy for soft modes, at 1 mol/L. Each state is the lowest arrangement that was found for it, with no symmetry number or entropy of conformers, so values are for one bond. Changes of conformer and of hydrogen bonds, the moves of protons away from an intermediate's centre or within the reactants' and products' complexes, and a metal's uptake of water are all taken to be fast.", "barriers_and_rates": "The barrier is the largest rise in free energy along the path, from the separate reactants, their complex, or any intermediate that is reached before that rise's top. B3LYP-D4, with estimated thermal terms, judges which minima off the path are so reached. But where such a minimum seemed deep enough to raise the barrier, and its way in lay within about 30 kJ/mol of that top, ωB97M-V at 25 °C settles it for all methods. Every method's barrier is along the path that is lowest by ωB97M-V, which needn't be its own lowest. Rates are Eyring's, with no tunnelling or recrossing. The continuum is that of pure water at 25 °C at every temperature, which is a rough stand-in for a hot or concentrated bath, and its own entropy is counted in the energy. Bringing molecules together costs a gas's entropy here, so a barrier from the separate reactants probably grows too fast with temperature, by roughly 15 kJ/mol in 100 K, and these rates give no reliable activation energy."}, "known_errors": "These calculations missed their check against measurements, in every method. On 31 measured rates of molecules in water, ωB97M-V's barriers are 13 kJ/mol (17%) off on average, which is over a hundredfold in rate. It orders 49 of 53 clearly different pairs of molecules' rates rightly, but its differences are about as far off as the measured ones are large. Against 19 etch rates of Si, Ge and their compounds, each taken as one site's barrier, it's 27 kJ/mol (30%) off, and orders only 16 of 21 clear pairs rightly, so it doesn't predict selectivities. Its 22 activation energies are 30 kJ/mol (51%) too low on average. No molecule tested an oxidation, fluoride's attack on Si, or any bond of Si or Ge but Si–O, and nothing tested HfO₂, ZrO₂, a low-k film or any III–V compound but AlN. For Si–O bonds, ωB97M-V's barriers are 13 kJ/mol (19%) too high on average for four methylsiloxanes with H₃O⁺ and OH⁻, but 30 (30%) too low against six etch rates of silica. Water's own path also runs in such a bath, so a barrier above water's doesn't mean that this etchant slows the step. In our own tests, three new searches in place of the one, with an earlier and less thorough way of following them up, moved 102 barriers by 4 kJ/mol (6%) on average, 13 of them by over 10, and by at most 26. Converging and vibrating the structures again in a triple-zeta basis on every atom moved 21 smaller cases' barriers by 1.2 kJ/mol (1.4%) on average, and by at most 4. The forces leave out the grid's response. Adding it, on a finer grid, moved 34 structures' free energies by 0.3 kJ/mol on average (0.4% of a typical barrier), and by at most 3.", "separate_reactants": {"about": "The zero of every level is the cluster alone at 1 mol/L, and the etchant together with its waters at 1 mol/L, each in the continuum. The etchant's waters are arranged as in a further search, for forms with fewer hydrogen bonds, whose softer vibrations lower the free energy. ", "cluster": {"centre": "Si6", "centre's_charge": 1.98, "centre's_neighbours": [{"atoms": "Si6–O5", "group": "O(Si), which leaves", "length_ang": 1.624, "bond_order": 0.7, "charge": -1.03, "hydrogen_bonds_accepted": 0}, {"atoms": "Si6–O7", "group": "OH", "length_ang": 1.631, "bond_order": 0.75, "charge": -0.92, "hydrogen_bonds_accepted": 0, "angle_from_the_leaving_atom": 113}, {"atoms": "Si6–O8", "group": "OH", "length_ang": 1.633, "bond_order": 0.75, "charge": -0.92, "hydrogen_bonds_accepted": 0, "angle_from_the_leaving_atom": 106}, {"atoms": "Si6–O9", "group": "OH", "length_ang": 1.634, "bond_order": 0.76, "charge": -0.92, "hydrogen_bonds_accepted": 0, "angle_from_the_leaving_atom": 110}], "highest_filled_eV": -11.518, "lowest_empty_eV": 0.468}, "etchant_with_its_waters": {"molecules": "OH⁻ + 6 H₂O", "highest_filled_eV": -10.06}}, "mechanism": "associative: the centre takes a new group, and the bond breaks afterwards", "lowest_path_found": [{"point": "the reactants' complex", "molecules": "Si₂H₅O₇⁻ + 7 H₂O", "free_energy_at_25_C_kJ_per_mol": {"ωB97M-V": -31.4, "PBE0-D3(BJ)": -38.1, "r²SCAN-D4": -40.9, "LC-ωPBE-D3(BJ)": -26.5, "ωB97M-V in C-PCM": -35.1}, "energy_without_thermal_terms_by_ωB97M-V_kJ_per_mol": -125.7, "centre": "Si6", "centre's_charge": 1.89, "centre's_neighbours": [{"atoms": "Si6–O5", "group": "O(Si), which leaves", "length_ang": 1.653, "bond_order": 0.67, "charge": -1.03, "hydrogen_bonds_accepted": 0}, {"atoms": "Si6–O7", "group": "OH", "length_ang": 1.653, "bond_order": 0.7, "charge": -0.91, "hydrogen_bonds_accepted": 1, "angle_from_the_leaving_atom": 107}, {"atoms": "Si6–O8", "group": "O", "length_ang": 1.59, "bond_order": 0.93, "charge": -1.06, "hydrogen_bonds_accepted": 3, "angle_from_the_leaving_atom": 112}, {"atoms": "Si6–O9", "group": "OH", "length_ang": 1.657, "bond_order": 0.72, "charge": -0.92, "hydrogen_bonds_accepted": 0, "angle_from_the_leaving_atom": 107}]}, {"point": "saddle 1", "what": "Between the two ends of its descents, Si6–O10 forms.", "unstable_mode_per_cm": "141i", "that_mode_mostly_changes": ["Si6–O10"], "free_energy_at_25_C_kJ_per_mol": {"ωB97M-V": 26.9, "PBE0-D3(BJ)": 27.7, "r²SCAN-D4": 22.2, "LC-ωPBE-D3(BJ)": 34.6, "ωB97M-V in C-PCM": 25.2}, "energy_without_thermal_terms_by_ωB97M-V_kJ_per_mol": -73.0, "centre": "Si6", "centre's_charge": 1.89, "centre's_neighbours": [{"atoms": "Si6–O5", "group": "O(Si), which leaves", "length_ang": 1.622, "bond_order": 0.73, "charge": -1.03, "hydrogen_bonds_accepted": 0}, {"atoms": "Si6–O7", "group": "OH", "length_ang": 1.653, "bond_order": 0.74, "charge": -0.91, "hydrogen_bonds_accepted": 0, "angle_from_the_leaving_atom": 121}, {"atoms": "Si6–O8", "group": "OH", "length_ang": 1.659, "bond_order": 0.72, "charge": -0.91, "hydrogen_bonds_accepted": 0, "angle_from_the_leaving_atom": 116}, {"atoms": "Si6–O9", "group": "OH", "length_ang": 1.718, "bond_order": 0.6, "charge": -0.86, "hydrogen_bonds_accepted": 2, "angle_from_the_leaving_atom": 97}, {"atoms": "Si6–O10", "group": "OH₂", "length_ang": 2.227, "bond_order": 0.24, "charge": -0.76, "hydrogen_bonds_accepted": 0, "angle_from_the_leaving_atom": 86}]}, {"point": "intermediate 1", "what": "an adduct", "molecules": "Si₂H₇O₈⁻ + 6 H₂O", "free_energy_at_25_C_kJ_per_mol": {"ωB97M-V": 26.5, "PBE0-D3(BJ)": 25.1, "r²SCAN-D4": 18.6, "LC-ωPBE-D3(BJ)": 31.6, "ωB97M-V in C-PCM": 24.9}, "energy_without_thermal_terms_by_ωB97M-V_kJ_per_mol": -75.8, "centre": "Si6", "centre's_charge": 1.88, "centre's_neighbours": [{"atoms": "Si6–O5", "group": "O(Si), which leaves", "length_ang": 1.637, "bond_order": 0.7, "charge": -1.03, "hydrogen_bonds_accepted": 0}, {"atoms": "Si6–O7", "group": "OH", "length_ang": 1.671, "bond_order": 0.71, "charge": -0.92, "hydrogen_bonds_accepted": 0, "angle_from_the_leaving_atom": 117}, {"atoms": "Si6–O8", "group": "OH", "length_ang": 1.668, "bond_order": 0.72, "charge": -0.92, "hydrogen_bonds_accepted": 0, "angle_from_the_leaving_atom": 121}, {"atoms": "Si6–O9", "group": "OH", "length_ang": 1.75, "bond_order": 0.56, "charge": -0.86, "hydrogen_bonds_accepted": 2, "angle_from_the_leaving_atom": 93}, {"atoms": "Si6–O10", "group": "OH₂", "length_ang": 1.984, "bond_order": 0.36, "charge": -0.73, "hydrogen_bonds_accepted": 0, "angle_from_the_leaving_atom": 90}]}, {"point": "saddle 2", "what": "Between the two ends of its descents, H19 moves from O14 to O4 and H31 moves from O10 to O14.", "unstable_mode_per_cm": "1034i", "that_mode_mostly_changes": ["O14–H19", "O4–H19", "O14–H31", "O10–H31"], "free_energy_at_25_C_kJ_per_mol": {"ωB97M-V": 26.4, "PBE0-D3(BJ)": 19.5, "r²SCAN-D4": 8.6, "LC-ωPBE-D3(BJ)": 26.8, "ωB97M-V in C-PCM": 21.5}, "energy_without_thermal_terms_by_ωB97M-V_kJ_per_mol": -59.4, "note": "By ωB97M-V, with the thermal terms, it lies under a neighbouring minimum, and so is no barrier from that side.", "centre": "Si6", "centre's_charge": 1.86, "centre's_neighbours": [{"atoms": "Si6–O5", "group": "O(Si), which leaves", "length_ang": 1.656, "bond_order": 0.66, "charge": -1.03, "hydrogen_bonds_accepted": 0}, {"atoms": "Si6–O7", "group": "OH", "length_ang": 1.678, "bond_order": 0.7, "charge": -0.92, "hydrogen_bonds_accepted": 0, "angle_from_the_leaving_atom": 119}, {"atoms": "Si6–O8", "group": "OH", "length_ang": 1.68, "bond_order": 0.71, "charge": -0.92, "hydrogen_bonds_accepted": 0, "angle_from_the_leaving_atom": 117}, {"atoms": "Si6–O9", "group": "OH", "length_ang": 1.798, "bond_order": 0.53, "charge": -0.85, "hydrogen_bonds_accepted": 2, "angle_from_the_leaving_atom": 90}, {"atoms": "Si6–O10", "group": "OH₂", "length_ang": 1.841, "bond_order": 0.46, "charge": -0.78, "hydrogen_bonds_accepted": 0, "angle_from_the_leaving_atom": 93}], "other_changing_bonds": [{"atoms": "O4–H19", "length_ang": 1.18, "bond_order": 0.45}, {"atoms": "O10–H31", "length_ang": 1.143, "bond_order": 0.49}, {"atoms": "O14–H19", "length_ang": 1.248, "bond_order": 0.4}, {"atoms": "O14–H31", "length_ang": 1.292, "bond_order": 0.36}]}, {"point": "intermediate 2", "what": "an adduct", "molecules": "Si₂H₇O₈⁻ + 6 H₂O", "free_energy_at_25_C_kJ_per_mol": {"ωB97M-V": -0.1, "PBE0-D3(BJ)": 1.7, "r²SCAN-D4": -5.3, "LC-ωPBE-D3(BJ)": 8.4, "ωB97M-V in C-PCM": -9.8}, "energy_without_thermal_terms_by_ωB97M-V_kJ_per_mol": -112.2, "centre": "Si6", "centre's_charge": 1.86, "centre's_neighbours": [{"atoms": "Si6–O5", "group": "O(Si), which leaves", "length_ang": 1.656, "bond_order": 0.64, "charge": -1.03, "hydrogen_bonds_accepted": 0}, {"atoms": "Si6–O7", "group": "OH", "length_ang": 1.692, "bond_order": 0.7, "charge": -0.92, "hydrogen_bonds_accepted": 0, "angle_from_the_leaving_atom": 124}, {"atoms": "Si6–O8", "group": "OH", "length_ang": 1.702, "bond_order": 0.65, "charge": -0.89, "hydrogen_bonds_accepted": 1, "angle_from_the_leaving_atom": 115}, {"atoms": "Si6–O9", "group": "OH", "length_ang": 1.801, "bond_order": 0.52, "charge": -0.86, "hydrogen_bonds_accepted": 2, "angle_from_the_leaving_atom": 88}, {"atoms": "Si6–O10", "group": "OH", "length_ang": 1.777, "bond_order": 0.55, "charge": -0.9, "hydrogen_bonds_accepted": 1, "angle_from_the_leaving_atom": 90}]}, {"point": "saddle 3", "what": "Between the two ends of its descents, Si6–O5 breaks.", "unstable_mode_per_cm": "182i", "that_mode_mostly_changes": ["O5–Si6"], "free_energy_at_25_C_kJ_per_mol": {"ωB97M-V": 14.8, "PBE0-D3(BJ)": 14.8, "r²SCAN-D4": 10.8, "LC-ωPBE-D3(BJ)": 24.2, "ωB97M-V in C-PCM": 10.6}, "energy_without_thermal_terms_by_ωB97M-V_kJ_per_mol": -85.9, "centre": "Si6", "centre's_charge": 1.89, "centre's_neighbours": [{"atoms": "Si6–O5", "group": "O(Si), which leaves", "length_ang": 2.278, "bond_order": 0.23, "charge": -1.06, "hydrogen_bonds_accepted": 1}, {"atoms": "Si6–O7", "group": "OH", "length_ang": 1.666, "bond_order": 0.69, "charge": -0.89, "hydrogen_bonds_accepted": 1, "angle_from_the_leaving_atom": 79}, {"atoms": "Si6–O8", "group": "OH", "length_ang": 1.656, "bond_order": 0.71, "charge": -0.9, "hydrogen_bonds_accepted": 1, "angle_from_the_leaving_atom": 87}, {"atoms": "Si6–O9", "group": "OH", "length_ang": 1.656, "bond_order": 0.73, "charge": -0.92, "hydrogen_bonds_accepted": 0, "angle_from_the_leaving_atom": 81}, {"atoms": "Si6–O10", "group": "OH", "length_ang": 1.678, "bond_order": 0.67, "charge": -0.94, "hydrogen_bonds_accepted": 0, "angle_from_the_leaving_atom": 173}]}, {"point": "the products' complex", "molecules": "SiH₄O₄ + SiH₃O₄⁻ + 6 H₂O", "free_energy_at_25_C_kJ_per_mol": {"ωB97M-V": -18.6, "PBE0-D3(BJ)": -26.5, "r²SCAN-D4": -30.8, "LC-ωPBE-D3(BJ)": -12.4, "ωB97M-V in C-PCM": -22.7}, "energy_without_thermal_terms_by_ωB97M-V_kJ_per_mol": -118.6, "centre": "Si6", "centre's_charge": 1.89, "centre's_neighbours": [{"atoms": "Si6–O5", "group": "OH(Si), which leaves", "length_ang": 3.508, "bond_order": 0, "charge": -0.93, "hydrogen_bonds_accepted": 1}, {"atoms": "Si6–O7", "group": "OH", "length_ang": 1.653, "bond_order": 0.72, "charge": -0.94, "hydrogen_bonds_accepted": 0}, {"atoms": "Si6–O8", "group": "OH", "length_ang": 1.657, "bond_order": 0.71, "charge": -0.92, "hydrogen_bonds_accepted": 1}, {"atoms": "Si6–O9", "group": "OH", "length_ang": 1.653, "bond_order": 0.72, "charge": -0.93, "hydrogen_bonds_accepted": 0}, {"atoms": "Si6–O16", "group": "O", "length_ang": 1.596, "bond_order": 0.89, "charge": -1.04, "hydrogen_bonds_accepted": 3}]}], "barrier": {"at_25_C_kJ_per_mol": {"ωB97M-V": 58.3, "PBE0-D3(BJ)": 65.8, "r²SCAN-D4": 63.1, "LC-ωPBE-D3(BJ)": 61.1, "ωB97M-V in C-PCM": 60.3}, "range_over_the_methods_kJ_per_mol": 7.5, "that_range_as_percent_of_ωB97M-V's_barrier": 13, "by_ωB97M-V_it_runs": "from the reactants' complex to saddle 1", "its_parts_by_ωB97M-V_kJ_per_mol": {"energy_in_a_vacuum": 87.0, "the_continuum": -34.3, "zero_point_energy": 1.3, "thermal_enthalpy": -2.7, "minus_T_times_entropy": 7.0}, "the_same_rise_by_the_structures'_B3LYP-D4_kJ_per_mol": 69.6}, "rates": [{"celsius": 25, "barrier_by_ωB97M-V_kJ_per_mol": 58.3, "log10_of_the_rate_per_second_with_1_mol_per_L_of_etchant": {"ωB97M-V": 2.6, "PBE0-D3(BJ)": 1.3, "r²SCAN-D4": 1.7, "LC-ωPBE-D3(BJ)": 2.1, "ωB97M-V in C-PCM": 2.2}, "log10_of_the_dilute_rate_constant_from_the_separate_reactants_by_ωB97M-V_L_per_mol_s": 8.1}, {"celsius": 80, "barrier_by_ωB97M-V_kJ_per_mol": 59.4, "log10_of_the_rate_per_second_with_1_mol_per_L_of_etchant": {"ωB97M-V": 4.1, "PBE0-D3(BJ)": 3.0, "r²SCAN-D4": 3.4, "LC-ωPBE-D3(BJ)": 3.7, "ωB97M-V in C-PCM": 3.8}}], "another_path": {"mechanism": "associative: the centre takes a new group, and the bond breaks afterwards", "points": ["the reactants' complex", {"point": "saddle 4", "what": "Between the two ends of its descents, Si6–O10 forms, H19 moves from O14 to O4 and H31 moves from O10 to O14.", "unstable_mode_per_cm": "774i", "that_mode_mostly_changes": ["O14–H31", "O10–H31"], "free_energy_at_25_C_kJ_per_mol": {"ωB97M-V": 36.8, "PBE0-D3(BJ)": 31.2, "r²SCAN-D4": 20.4, "LC-ωPBE-D3(BJ)": 40.6, "ωB97M-V in C-PCM": 34.1}, "energy_without_thermal_terms_by_ωB97M-V_kJ_per_mol": -64.3, "centre": "Si6", "centre's_charge": 1.87, "centre's_neighbours": [{"atoms": "Si6–O5", "group": "O(Si), which leaves", "length_ang": 1.632, "bond_order": 0.69, "charge": -1.03, "hydrogen_bonds_accepted": 0}, {"atoms": "Si6–O7", "group": "OH", "length_ang": 1.677, "bond_order": 0.72, "charge": -0.92, "hydrogen_bonds_accepted": 0, "angle_from_the_leaving_atom": 124}, {"atoms": "Si6–O8", "group": "OH", "length_ang": 1.692, "bond_order": 0.67, "charge": -0.89, "hydrogen_bonds_accepted": 1, "angle_from_the_leaving_atom": 115}, {"atoms": "Si6–O9", "group": "OH", "length_ang": 1.767, "bond_order": 0.55, "charge": -0.86, "hydrogen_bonds_accepted": 2, "angle_from_the_leaving_atom": 91}, {"atoms": "Si6–O10", "group": "OH₂", "length_ang": 1.884, "bond_order": 0.43, "charge": -0.78, "hydrogen_bonds_accepted": 0, "angle_from_the_leaving_atom": 89}], "other_changing_bonds": [{"atoms": "O4–H19", "length_ang": 1.373, "bond_order": 0.29}, {"atoms": "O10–H31", "length_ang": 1.186, "bond_order": 0.44}, {"atoms": "O14–H19", "length_ang": 1.095, "bond_order": 0.55}, {"atoms": "O14–H31", "length_ang": 1.233, "bond_order": 0.4}]}, "intermediate 2", "saddle 3", "the products' complex"], "barrier_at_25_C_kJ_per_mol": {"ωB97M-V": 68.2, "PBE0-D3(BJ)": 69.3, "r²SCAN-D4": 61.3, "LC-ωPBE-D3(BJ)": 67.1, "ωB97M-V in C-PCM": 69.2}}, "net_reaction": {"about": "That bond's reaction with the neutral reagent, between separate molecules in the continuum with no explicit water, each at 1 mol/L but for water, which is pure. Against eight measured equilibria, ωB97M-V's net reactions are 28 kJ/mol (109%) too favourable for the four in which HF replaces a borate's OH, and 6 (47%) off on average for the rest.", "smiles": "O + O[Si](O)(O)O[Si](O)(O)O >> O[Si](O)(O)O + O[Si](O)(O)O", "free_energy_at_25_C_kJ_per_mol": {"ωB97M-V": 0.0, "PBE0-D3(BJ)": 0.2, "r²SCAN-D4": -0.7, "LC-ωPBE-D3(BJ)": 1.8, "CCSD(T)": 1.7, "ωB97M-V in C-PCM": 1.0}, "energy_without_thermal_terms_by_ωB97M-V_kJ_per_mol": 18.4}, "starts_in_the_search": 9760, "series": ["Si–OSi(OH)₃, with OH or F on the centre, in which what changes is the number of F groups on the centre", "Si(OH)–OSi(OH)₃, with OH or OSi(OH)₃ on the centre, in which what changes is the number of OSi(OH)₃ groups on the centre", "Si(OH)₃ bound to another Si through O, in which what changes is the group that leaves", "Si(OH)₃ bound to a glass's dopant through O, in which what changes is the group that leaves", "Si–OSi(OH)₃, with OH or CH₃ on the centre, in which what changes is the number of CH₃ groups on the centre", "M(OH)₃–OM(OH)₃, in which what changes is the element M", "M(OH)₃–OSi(OH)₃, in which what changes is the element M", "Si(OH)₃–OSi(OH)₃ with each etchant"], "structures_ang": {"the separate cluster": ["O -1.557 0.473 2.389", "Si -0.546 -0.387 1.442", "O -1.241 -1.705 0.764", "O 0.661 -0.760 2.476", "O -0.027 0.503 0.187", "Si 0.542 0.548 -1.333", "O -0.601 0.223 -2.450", "O 1.672 -0.627 -1.416", "O 1.112 2.045 -1.658", "H -2.380 0.815 2.008", "H -1.608 -2.391 1.341", "H 1.400 -1.299 2.157", "H -1.300 0.872 -2.620", "H 2.145 -0.771 -2.250", "H 1.728 2.463 -1.038"], "the reactants' complex": ["O -1.207 -0.514 -1.791", "Si 0.408 -0.631 -2.092", "O 0.723 -2.134 -2.620", "O 0.861 0.396 -3.280", "O 1.241 -0.317 -0.723", "Si 1.306 0.708 0.572", "O 0.505 -0.026 1.818", "O 0.686 2.130 0.226", "O 2.886 0.754 1.066", "O 1.063 2.901 -2.280", "O -1.875 1.771 -0.548", "O -0.339 3.568 2.233", "O 0.071 -2.690 1.449", "O 1.247 -3.930 -0.700", "O -2.224 0.409 1.899", "O -2.280 -1.943 0.369", "H -1.523 0.352 -1.401", "H 0.919 -2.829 -1.932", "H 0.962 1.348 -3.006", "H 0.441 -1.013 1.774", "H 0.965 2.678 -1.304", "H 3.506 1.238 0.500", "H 1.948 3.285 -2.367", "H -0.943 2.009 -0.285", "H -2.242 1.408 0.284", "H -1.138 3.078 2.479", "H 0.058 3.034 1.489", "H -0.841 -2.513 1.082", "H -0.062 -3.242 2.234", "H 0.874 -3.523 0.122", "H 2.202 -3.984 -0.543", "H -1.245 0.337 2.007", "H -2.582 0.592 2.780", "H -2.428 -1.166 0.953", "H -1.940 -1.541 -0.462"], "saddle 1": ["O -0.055 -2.122 1.642", "Si 0.370 -0.525 1.517", "O 2.018 -0.375 1.529", "O -0.268 0.313 2.702", "O -0.110 -0.020 0.017", "Si -1.166 -0.134 -1.209", "O -2.554 -1.017 -1.042", "O -1.143 1.122 -2.293", "O -0.311 -1.313 -2.120", "O -2.366 1.395 -0.123", "O -0.760 3.564 0.240", "O 0.148 2.882 2.695", "O 3.221 -1.794 -0.508", "O -2.835 0.616 2.431", "O 2.262 -0.554 -2.720", "O 0.879 -3.353 -0.647", "H 0.237 -2.680 0.881", "H 2.507 -0.856 0.821", "H -1.843 0.494 2.613", "H -3.312 -0.553 -0.658", "H -0.599 0.947 -3.076", "H -0.784 -1.677 -2.883", "H -1.808 2.210 -0.029", "H -0.367 3.347 1.128", "H -0.021 3.504 -0.384", "H 1.096 3.027 2.835", "H 0.024 1.874 2.714", "H 3.006 -1.329 -1.358", "H 4.169 -1.990 -0.536", "H -3.115 1.351 2.995", "H -2.591 1.134 0.810", "H 2.527 -0.932 -3.572", "H 1.326 -0.845 -2.588", "H 0.426 -2.704 -1.232", "H 1.794 -3.006 -0.591"], "intermediate 1": ["O 0.036 -2.116 1.618", "Si 0.469 -0.517 1.509", "O 2.118 -0.378 1.523", "O -0.163 0.300 2.715", "O -0.010 0.007 0.021", "Si -1.159 -0.014 -1.145", "O -1.108 1.222 -2.269", "O -2.496 -1.002 -1.010", "O -0.297 -1.182 -2.123", "O -2.209 1.320 -0.119", "O -0.837 3.547 0.337", "O 0.246 2.872 2.711", "O 3.253 -1.753 -0.587", "O -2.706 0.628 2.380", "O 2.245 -0.408 -2.712", "O 0.869 -3.265 -0.750", "H 0.288 -2.652 0.827", "H 2.594 -0.842 0.796", "H -1.724 0.453 2.589", "H -0.563 1.012 -3.040", "H -3.280 -0.613 -0.600", "H -0.793 -1.516 -2.885", "H -1.702 2.177 0.004", "H -0.411 3.343 1.216", "H -0.102 3.638 -0.287", "H -0.258 3.236 3.454", "H 0.094 1.868 2.745", "H 3.017 -1.251 -1.410", "H 4.197 -1.958 -0.653", "H -3.152 -0.226 2.482", "H -2.462 1.033 0.812", "H 2.489 -0.746 -3.586", "H 1.306 -0.699 -2.573", "H 0.418 -2.574 -1.294", "H 1.793 -2.943 -0.696"], "saddle 2": ["O -0.119 -2.265 1.458", "Si 0.364 -0.686 1.475", "O 1.990 -0.572 1.700", "O -0.373 0.077 2.689", "O 0.022 -0.032 0.020", "Si -1.134 0.169 -1.149", "O -2.504 -0.799 -1.107", "O -0.940 1.452 -2.215", "O -0.241 -0.965 -2.222", "O -2.098 1.344 -0.110", "O -0.643 3.546 0.530", "O 0.327 2.668 2.926", "O 3.121 -1.893 -0.433", "O -2.679 0.551 2.116", "O 2.375 -0.228 -2.526", "O 0.663 -3.185 -1.000", "H 0.101 -2.747 0.626", "H 2.513 -1.018 0.986", "H -1.511 0.310 2.482", "H -2.379 -1.661 -1.527", "H -0.361 1.250 -2.962", "H -0.644 -1.112 -3.091", "H -1.588 2.177 0.068", "H -0.229 3.264 1.386", "H 0.096 3.627 -0.092", "H 0.125 1.693 2.883", "H 1.289 2.724 3.021", "H 2.403 -2.541 -0.594", "H 2.986 -1.243 -1.163", "H -3.011 1.299 2.633", "H -2.422 0.978 0.923", "H 1.415 -0.467 -2.445", "H 2.414 0.717 -2.314", "H 0.293 -2.433 -1.538", "H 0.379 -4.002 -1.435"], "intermediate 2": ["O 0.222 -2.941 1.051", "Si 0.233 -1.351 1.464", "O 1.778 -0.830 1.711", "O -0.563 -1.191 2.878", "O -0.427 -0.470 0.296", "Si -1.452 -0.033 -0.930", "O -2.331 -1.136 -1.864", "O -1.521 1.638 -1.245", "O -0.086 -0.255 -2.083", "O -2.789 0.136 0.228", "O 1.905 1.977 1.123", "O -0.722 2.886 1.109", "O 3.272 -1.273 -0.517", "O -2.149 0.969 2.672", "O 2.231 1.092 -1.514", "O 1.064 -2.647 -1.570", "H 0.493 -3.077 0.112", "H 2.406 -1.017 0.960", "H -1.150 -0.385 2.924", "H -3.206 -1.320 -1.495", "H -0.871 1.927 -1.902", "H -0.353 -0.209 -3.012", "H -3.566 0.587 -0.129", "H 1.852 1.056 1.452", "H 0.982 2.318 1.165", "H -0.852 3.845 1.072", "H -1.070 2.534 0.254", "H 2.660 -1.902 -0.958", "H 3.028 -0.405 -0.926", "H -1.600 1.737 2.416", "H -2.472 0.653 1.780", "H 1.372 0.651 -1.735", "H 2.090 1.492 -0.625", "H 0.614 -1.799 -1.844", "H 0.981 -3.255 -2.319"], "saddle 3": ["O 0.026 -3.296 0.657", "Si 0.357 -1.707 0.393", "O 0.539 -1.031 1.901", "O 1.816 -1.667 -0.381", "O -0.810 -0.944 -0.387", "Si -1.850 1.056 -0.061", "O -0.897 1.399 -1.383", "O -1.151 1.064 1.441", "O -3.183 0.089 -0.234", "O -2.590 2.562 -0.029", "O 2.601 0.702 2.192", "O -1.401 -4.498 -1.356", "O 3.017 0.796 -0.572", "O -1.725 -2.085 -2.581", "O 0.819 2.859 2.001", "O 1.360 2.932 -0.745", "H -0.477 -3.770 -0.050", "H 1.343 -0.463 2.053", "H 2.227 -0.784 -0.532", "H -0.410 0.591 -1.619", "H -0.622 0.272 1.702", "H -2.930 -0.847 -0.254", "H -3.210 2.710 0.698", "H 2.057 1.517 2.264", "H 2.922 0.725 1.263", "H -0.841 -5.059 -1.914", "H -1.577 -3.686 -1.899", "H 2.454 1.604 -0.721", "H 3.831 0.932 -1.078", "H -2.647 -1.803 -2.668", "H -1.380 -1.607 -1.764", "H 0.007 2.309 1.873", "H 0.573 3.570 2.611", "H 0.532 2.488 -1.037", "H 1.221 3.068 0.218"], "the products' complex": ["O 2.522 0.965 2.036", "Si 1.883 1.112 0.545", "O 2.269 -0.220 -0.384", "O 2.505 2.469 -0.093", "O 0.254 1.159 0.548", "Si -0.629 -2.235 0.590", "O 0.959 -2.639 0.369", "O -1.249 -2.021 -0.931", "O -1.333 -3.554 1.297", "O 0.571 -0.764 -2.640", "O 0.911 -0.610 3.512", "O -3.190 0.271 1.514", "O -3.070 -0.035 -1.232", "O -0.804 1.567 -1.979", "O 1.378 3.232 -2.427", "O -0.830 -0.956 1.523", "H 2.017 0.366 2.654", "H 3.210 -0.415 -0.517", "H 2.139 2.785 -0.964", "H 1.522 -1.896 0.066", "H -1.978 -1.351 -1.038", "H -1.355 -4.378 0.790", "H 1.275 -0.571 -1.989", "H 0.215 -0.812 2.819", "H 1.291 -1.470 3.749", "H -3.036 1.173 1.832", "H -2.302 -0.188 1.587", "H -2.414 0.621 -1.550", "H -3.198 0.182 -0.276", "H -0.531 1.506 -1.034", "H -0.365 0.774 -2.371", "H 1.133 4.170 -2.435", "H 0.522 2.740 -2.375", "H -0.226 0.339 0.930", "H -0.064 -1.313 -2.125"], "saddle 4": ["O 0.251 -2.913 1.109", "Si 0.237 -1.312 1.544", "O 1.813 -0.795 1.703", "O -0.554 -1.050 2.895", "O -0.381 -0.488 0.277", "Si -1.374 -0.042 -0.939", "O -2.348 -1.107 -1.792", "O -1.509 1.625 -1.189", "O -0.083 -0.255 -2.125", "O -2.768 0.141 0.315", "O 1.917 1.962 1.102", "O -0.738 2.834 1.209", "O 3.281 -1.308 -0.564", "O -2.136 0.807 2.551", "O 2.257 1.090 -1.536", "O 1.058 -2.676 -1.572", "H 0.505 -3.041 0.168", "H 2.407 -1.018 0.941", "H -1.423 0.006 2.770", "H -3.205 -1.283 -1.379", "H -0.898 1.960 -1.862", "H -0.367 -0.190 -3.048", "H -3.529 0.660 0.013", "H 1.874 1.035 1.426", "H 0.998 2.302 1.182", "H -0.907 3.787 1.239", "H -1.072 2.528 0.332", "H 2.641 -1.926 -0.982", "H 3.044 -0.436 -0.965", "H -1.607 1.611 2.353", "H -2.499 0.484 1.418", "H 1.402 0.654 -1.769", "H 2.107 1.481 -0.644", "H 0.618 -1.835 -1.866", "H 0.987 -3.293 -2.315"]}, "run_times": ["search by a learned potential (OrbMol-v2) plus a model of solvation (35 atoms): 1,128 s on 32 vCPUs (AMD EPYC).", "convergence of saddles, with the descents to their ends, by B3LYP-D4 in C-PCM water, in PySCF, 4 runs (35 atoms): 862 to 1,363 s each on 16 vCPUs (AMD EPYC, Intel Xeon).", "relaxation of the lowest candidates by B3LYP-D4 in C-PCM water, in PySCF, 4 runs (35 atoms): 598 to 1,338 s each on 16 vCPUs (AMD EPYC).", "vibrations by B3LYP-D4 in C-PCM water, in PySCF, 8 runs (35 atoms): 1,213 to 2,287 s each on 32 vCPUs (AMD EPYC, Intel Xeon).", "search by a learned potential (OrbMol-v2) plus a model of solvation, 2 runs (15 to 20 atoms): 152 to 803 s each on 16 vCPUs (AMD EPYC).", "relaxation of the lowest candidates by B3LYP-D4 in C-PCM water, in PySCF (15 atoms): 308 s on 8 vCPUs (Intel Xeon).", "vibrations by B3LYP-D4 in C-PCM water, in PySCF, 2 runs (15 to 20 atoms): 172 to 323 s each on 16 vCPUs (AMD EPYC).", "relaxation of the lowest candidates by B3LYP-D4 in C-PCM water, in PySCF, 3 runs (3 to 20 atoms): 17 to 267 s each on 4 vCPUs (AMD EPYC).", "search by a learned potential (OrbMol-v2) plus a model of solvation, 2 runs (3 to 9 atoms): 10 to 208 s each on 4 vCPUs (AMD EPYC).", "vibrations by B3LYP-D4 in C-PCM water, in PySCF, 2 runs (3 to 9 atoms): 7 to 62 s each on 4 vCPUs (AMD EPYC).", "def2-TZVPD single points in PySCF, in four functionals in SMD water, and in ωB97M-V also in C-PCM and a vacuum, 8 runs (35 atoms): 1,123 to 2,037 s each on 8 vCPUs (AMD EPYC, Intel Xeon).", "def2-TZVPD single points in PySCF, in four functionals in SMD water, and in ωB97M-V also in C-PCM and a vacuum, 4 runs (3 to 20 atoms): 18 to 320 s each on 4 vCPUs (AMD EPYC, Intel Xeon)."]}